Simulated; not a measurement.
{"formula": "Fe6Zn2B", "space_group": "Fm-3m", "property": "magnetic ground state among collinear orders", "method": {"name": "r²SCAN", "program": "dft", "known_error": "On metals of V to Ni other than oxides and halides in our tests, it told rightly whether a magnet has a net moment or is an antiferromagnet in 82 of 96, made strong magnets' net moments 14% too large on average, and gave moments to 13 of 22 that have no magnetic order. Its competing phases and elements may have used any of our builds. Put on one zero, their energies agreed within 0.13 meV per atom in nine of ten, but about one magnetic run in fifty ended in another state."}, "notes": ["The moments are spins alone, and a site's is that within a sphere whose radius is about 0.4 of its atom's shortest bond.", "The polarisation is averaged over about 0.1 eV.", "Moments that are too large can reverse the polarisation's sign, as they do in iron.", "r²SCAN puts the magnetic metals Cr, Fe and Co too low in energy beside many of their compounds, so one that has been made can seem unstable, most of all where that element is among its competing phases.", "In our tests r²SCAN made most magnetic metals' net moments too large, a few by over half. A weak moment can be several times too large, and even a large one may not be real."], "caution": "Some of these results are doubtful; see the notes after them.", "values": {"magnetic_order": "ferromagnetic", "kind_of_order_is_decided_in_this_method": true, "net_moment_μB_per_formula_unit": 14.57, "magnetisation_T": 1.62, "site_moments_μB": {"Fe": 2.48, "Zn": -0.11, "B": -0.26}, "spin_polarisation_at_fermi_level_percent": 17, "list_of_orders": [{"order": "parallel spins", "energy_meV_per_magnetic_atom": 0}, {"order": "spins opposed in none of the Fe–Fe pairs at 2.49 Å and half at 2.80 Å", "energy_meV_per_magnetic_atom": 121}, {"order": "spins opposed in none of the Fe–Fe pairs at 2.49 Å and 2/3 at 2.80 Å", "energy_meV_per_magnetic_atom": 136}, {"order": "spins opposed in 1/3 of the Fe–Fe pairs at 2.49 Å and 1/3 at 2.80 Å", "energy_meV_per_magnetic_atom": 195}]}, "structure": {"cell": {"a": 7.479}, "sites": [["Fe", "24e", 0.2646, 0, 0], ["Zn", "8c", 0.25, 0.25, 0.25], ["B", "4a", 0, 0, 0]], "relaxed_in": "r²SCAN", "starting_structure": "a calculated one from the Alexandria database"}, "ground_state": {"method": "r²SCAN", "program": "dft", "energy_above_hull_meV_per_atom": 129}, "notes_on_the_results": {"notes": ["By their coarse meshes of k-points, the list's energies can be several meV off.", "This is the lowest state found from 11 collinear starts. The list's distances and energies, per Fe, are from rougher runs with fewer k-points, on the structure relaxed from parallel spins. With the two compared states relaxed and with the full k-points, the best other state of short period (spins opposed in 1/3 of the pairs at 2.49 Å and 1/3 at 2.80 Å) lies 171 meV per Fe higher. An order that turns over less often, as with two layers up and two down, or unevenly, as with one spin in four, lies closer to parallel spins, at +121 meV per Fe in the rougher runs, but isn't counted as the best other state. At least one more order whose period is longer than the shortest in its direction lies closer too, and isn't counted either. The list leaves out further states, from +220 up."]}}